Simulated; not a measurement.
{"formula": "NbVIr2Ge2", "space_group": "Pm", "property": "spin–orbit splittings at the band edges", "method": {"name": "r²SCAN with spin–orbit coupling", "program": "dft", "known_error": "In our tests on 11 semiconductors with no atom heavier than tellurium, r²SCAN's split-off energies were typically 5% under the measured ones (in Carrier and Wei, arXiv:cond-mat/0403409), while its gaps are usually too narrow, and its spin splittings have had only one test against measurement (Sakano et al., arXiv:1205.3005)."}, "notes": ["The bands, and so the gap, were made self-consistent with spin–orbit coupling, with no atom moved.", "Coordinates of k are in the reciprocal axes of the conventional cell.", "The remaining notes are on the crystal's structure and ground state.", "In an intermetallic compound, boride, carbide or silicide of a transition metal, the gap in r²SCAN can be too wide as well as too narrow."], "caution": "Some of these results are doubtful; see the notes after them.", "structure": {"cell": {"a": 8.336, "b": 4.171, "c": 12.502, "beta": 109.47}, "sites": [["Nb", "1a", 0, 0, 0], ["Nb", "1a", 0.2512, 0, 0.4968], ["Nb", "1a", 0.5024, 0, 0.9991], ["Nb", "1b", 0.1236, 0.5, 0.7464], ["V", "1a", 0.7473, 0, 0.4949], ["V", "1b", 0.3773, 0.5, 0.2491], ["V", "1b", 0.6254, 0.5, 0.7448], ["V", "1b", 0.8752, 0.5, 0.2501], ["Ir", "1a", 0.1871, 0, 0.8737], ["Ir", "1a", 0.4414, 0, 0.37], ["Ir", "1a", 0.6869, 0, 0.8681], ["Ir", "1a", 0.9324, 0, 0.3719], ["Ir", "1b", 0.0647, 0.5, 0.1296], ["Ir", "1b", 0.3194, 0.5, 0.6236], ["Ir", "1b", 0.567, 0.5, 0.1282], ["Ir", "1b", 0.8055, 0.5, 0.6177], ["Ge", "1a", 0.1261, 0, 0.2509], ["Ge", "1a", 0.3778, 0, 0.7477], ["Ge", "1a", 0.6268, 0, 0.2489], ["Ge", "1a", 0.8699, 0, 0.7425], ["Ge", "1b", 0.2524, 0.5, 0.003], ["Ge", "1b", 0.5008, 0.5, 0.4935], ["Ge", "1b", 0.7508, 0.5, 0.9976], ["Ge", "1b", 0.9964, 0.5, 0.4958]], "relaxed_in": "r²SCAN", "starting_structure": "a calculated one from the Open Quantum Materials Database"}, "values": {"r²SCAN_gap_without_the_coupling_eV": 0.53, "r²SCAN_gap_with_the_coupling_eV": 0.51, "valence_top_at": "zone-boundary point k = (0, 0.5, 0)", "conduction_bottom_at": "zone-boundary point k = (0, 0.5, 0.5)", "valence_spin_splitting_meV": 0, "valence_spin_splitting_coefficient_α_eV_Å": 0.05, "conduction_spin_splitting_meV": 0, "conduction_spin_splitting_coefficient_α_eV_Å": "under 0.05"}, "ground_state": {"method": "r²SCAN", "program": "dft", "energy_above_hull_meV_per_atom": 13, "magnetic_order": "none"}, "notes_on_the_results": {"notes": ["r²SCAN's gap with the coupling, 0.51 eV, is well under HSE06's with spin–orbit coupling, 1.13, which can make the spin splittings many times too large.", "Without the coupling, neither edge is a threefold level that lies clear of the other bands, so no split-off energy is given.", "Spins at the valence edge: the band's two branches lie within 1 meV of each other. Near the zone-boundary point k = (0, 0.5, 0) they part by 2αk, with a linear coefficient α of 0.05 eV Å roughly along [3 0 −1], under 0.05 along [0 1 0], and next to nothing at right angles to both. The spins keep mostly to one axis, along [0 1 0]. Their component along it makes up 94% of their squared length, with each direction of k weighted by its splitting squared. But the spin–orbit field that splits the branches keeps less to one axis than the spins do, since they follow it more fully along some axes than along others. The field's share, which is the largest α² over the sum of α² along α's three principal axes, is 79%, and counts as the overall share. Rashba's pattern makes up 74% of the spins' squared length, with the same weights.", "Spins at the conduction edge: the band's two branches lie within 1 meV of each other. Near the zone-boundary point k = (0, 0.5, 0.5) they have no splitting that is linear in k, or one with a coefficient under 0.05 eV Å. The fit gives about 0.022, which is too small to be resolved here."]}, "run_times": {"this_property": ["r²SCAN+SOC single point with band energies (24 atoms, 48 k-points, with a search for the band edges over many further k-points): 4.9 min on 16 vCPUs (AMD EPYC)."]}}